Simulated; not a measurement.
{"formula": "Cs2AgBiCl6", "space_group": "Fm-3m", "property": "the elastic constants, and the bulk, shear and Young's moduli", "method": {"name": "small strains, starting from the crystal as relaxed in LAK", "program": "VASP 6.6.1", "run_in": "LAK", "as_run": ["VASP strained the relaxed crystal, in LAK."], "in_general": "The cell is strained slightly along each independent direction, its atoms are relaxed, and the elastic constants are read from the stresses, in the ground state's own method and magnetic order. The moduli are Hill's means for a dense polycrystal at 0 K. They say how a perfect crystal gives at first, and nothing of when it yields or breaks. Our DFT code, VASP or ABINIT gives the forces and stresses, and our own scripts fit the constants to them. Outside our DFT code they also relax the atoms, and they correct VASP's stress for its cutoff."}, "notes": ["VASP strained the relaxed crystal, in LAK."], "structure": {"cell": {"a": 10.908}, "sites": [["Cs", "8c", 0.25, 0.25, 0.25], ["Ag", "4a", 0, 0, 0], ["Bi", "4b", 0.5, 0.5, 0.5], ["Cl", "24e", 0.2501, 0, 0]], "relaxed_in": "LAK", "starting_structure": "a measured one from the Crystallography Open Database"}, "values": {"bulk_modulus_in_GPa": 29, "shear_modulus_in_GPa": 10, "Young's_modulus_in_GPa": 27}, "notes_on_the_results": {"notes": ["Elastic constants in GPa (atoms relaxed under strains of about 1%): C₁₁ = 49.5, C₁₂ = 19.4, C₄₄ = 7.6.", "A polycrystal, by Hill's mean: bulk modulus 29.4 GPa, shear modulus 10.0 GPa, Young's modulus 27.0 GPa, Poisson's ratio 0.35."]}, "run_times": {"this_calculation": ["The learned potential PET-OMat, finite-difference Hessian to precondition DFT's relaxation, 3 runs (10 atoms): 10 to 11 s each on 4 vCPUs (AMD EPYC), summing to 31 s.", "VASP, LAK relaxation in a fixed cell for the elastic constants, 2 runs (10 atoms, 4×4×4 k-mesh, 3 steps): 4.1 min each on 16 vCPUs (AMD EPYC).", "VASP, LAK relaxation in a fixed cell for the elastic constants (10 atoms, 4×4×4 k-mesh, 2 steps): 2.7 min on 4 vCPUs (AMD EPYC).", "Together these used 2.4 vCPU-hours."]}}